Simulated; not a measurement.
{"kind": "a ferroelectric domain wall's energy and its barrier to moving", "material": "Hf₀.₇₅Zr₀.₂₅O₂ (ordered, with one Zr in each 12-atom cell)", "phase": "the polar orthorhombic phase (Pca2₁), with its long axis a, its polar and spacer layers of oxygen stacked along b, and its polar axis c. Its non-polar parent is taken as the cubic fluorite", "condition": "on its own relaxed lattice", "wall": "180° wall on (110), with the tetragonal pattern kept and the polar layers shifted by half a cell", "domains": "B is A under the operation (a,−b,−c) about a cation's site of the cubic fluorite. The tetragonal pattern is the oxygen columns' alternating shift along a.", "route": "As the wall moves, each oxygen stays within its own tetrahedron of cations.", "method": "Plane-wave PAW DFT at 0 K, with no applied field and no zero-point energy, in our DFT code, whose builds are named with the runs below. The main method is r²SCAN+rVV10, on whose forces the structures were relaxed. The periodic cell has 180 sites and two walls, and is 54 Å long. Its first two vectors are the single domain's, and its third was free. The two domains were joined at a plane and relaxed, from 1 start. The learned potential PET-MAD then relaxed 15 shaken or shifted copies of one wall, and DFT tried 1 of the other forms that it found. The step is a climbing elastic band of 7 images, on which one wall moves by 3.63 Å to its next like place, everywhere at once. PET-MAD relaxed 6 starting paths, and DFT 1 of them, with steps that the potential proposed. For those starts and steps, a rough term for long-range electric fields was added to the potential. All that was done again in r²SCAN and PBEsol, each from its own relaxed crystal. The values in LDA and HSE06 are single points on the main method's structures, stretched to each one's own lattice, which tend to agree better than separate relaxations would. Our DFT code's energies are on a 4×3×1 k-mesh through Γ, where the relaxations had it shifted, at a cutoff of 540 eV (510 in HSE06). Its search for lower electronic states was on for each of those points, which were closed shells, without spin. A real wall moves far more easily, by small nuclei and with the help of heat.", "numerical_checks": "In a few early wurtzites and PbTiO₃, VASP's wall energies and barriers on the same structures lay within 3% of these. In 19 walls a search three times as wide changed no energy by over 0.1%, and lowered no barrier by over 3.4 mJ/m² (7%). In short cells of 17 wurtzites and PbTiO₃ the RPA's wall energies lay 3 to 14% over r²SCAN's, and its barriers within 9%. In AgI, CuI and CuBr its energies were 25 to 290% higher, and its barriers up to 41%. In nine fluorites its energies lay within 3%, but for the Pbca wall's, which were about 10 mJ/m² (35 to 71%) lower, and its barriers were up to 54% higher. In longer cells GaN's values moved by under 1%, and the energy and barrier of PbTiO₃'s 90° wall by 1.5 and 11%.", "series": ["Domain walls in Hf₀.₇₅Zr₀.₂₅O₂ (ordered, with one Zr in each 12-atom cell), on its own relaxed lattice, changing the wall", "The 180° wall on (110), with the tetragonal pattern kept and the polar layers shifted by half a cell, moving so that each oxygen stays within its own tetrahedron of cations, in crystals of the fluorite family on their own lattices, changing the crystal"], "lab_check": "No measured wall energy, barrier or binding energy was found for HfO₂ or ZrO₂, so these values are unchecked. Of the first twelve 180° walls calculated in Hf₀.₅Zr₀.₅O₂, the main method's lowest is the one that is locally Pbca, which is the one that has been imaged (PMC8814215). That is a weak test, since earlier calculations agree. A preprint's line scans find more La at two of HfO₂'s walls than in the domains (arXiv:2603.15041), and our mark, set beforehand, was that La paired with a vacancy binds by over 0.05 eV at more than half of the walls. It does so at four of the six that were calculated, one of them by only 0.07 eV, and the other two give no binding, since the vacancy hops. That too is weak, as it tests only a sign, and our rule for telling a hop was settled after those runs.", "doubts": ["Some of these results are doubtful; see the notes after them."], "wall_energy_mJ_per_m2": {"r²SCAN+rVV10": 426.4, "r²SCAN": 388.1, "PBEsol": 396.2, "LDA": 440.2, "HSE06": 368.0}, "barrier_to_one_step_mJ_per_m2": {"r²SCAN+rVV10": 31.8, "r²SCAN": 30.1, "PBEsol": 32.6, "LDA": 36.7, "HSE06": 26.5}, "agreement": "The methods agree on the sign of the wall's energy, and span 16% of the largest value. The methods agree on the sign of the barrier, and span 28% of the largest value.", "frame": "The wall lies in the xy plane, with the domain A above it and B below, and a step moves it upwards, so that B grows. From the non-polar parent, A's cations are shifted against its anions towards +x, and B's towards −x, and at a 90° wall both towards +z as well. A row is a line of atoms along x.", "in_r²SCAN+rVV10": {"single_domain": {"lattice_Å": {"a": 5.241, "b": 5.028, "c": 5.053}, "change_of_polarisation_as_the_wall_passes_by_Berry_phases_µC_per_cm2": 108.0}, "expansion_across_the_wall_pm": 9, "offset_of_A's_cation_lattice_from_B's_along_x_and_y_pm": [-23, -2], "rows_across_the_wall": {"columns": "element, height above the wall (Å), shift along x (Å) from the middle of its four cations in the cubic parent", "rows": ["O -8.1 0.564", "O -8.1 0.007", "O -6.3 0.005", "O -6.3 0.532", "O -4.5 0.489", "O -4.5 -0.003", "O -2.7 0.047", "O -2.7 0.460", "O -0.8 0.234", "O -0.8 -0.007", "O 1.0 -0.261", "O 1.0 0.000", "O 2.8 -0.030", "O 2.8 -0.468", "O 4.6 -0.497", "O 4.6 0.002", "O 6.4 -0.005", "O 6.4 -0.535", "O 8.2 -0.568", "O 8.2 -0.006"]}, "bonds_and_charges": {"about": "An ion's neighbours are the counter-ions within 1.27 times the mean of its three shortest bonds.", "in_a_domain": {"Hf": {"ions_by_number_of_neighbours": {"7": 3}, "shortest_mean_longest_bond_Å": [2.027, 2.144, 2.232], "least_and_most_Bader_charge": [2.73, 2.73]}, "O": {"least_and_most_Bader_charge": [-1.37, -1.35]}, "Zr": {"ions_by_number_of_neighbours": {"7": 1}, "shortest_mean_longest_bond_Å": [2.034, 2.159, 2.253], "least_and_most_Bader_charge": [2.69, 2.69]}}, "within_2.9_Å_of_the_wall": {"Zr": {"ions_by_number_of_neighbours": {"7": 1, "8": 1}, "shortest_mean_longest_bond_Å": [2.035, 2.197, 2.459], "least_and_most_Bader_charge": [2.69, 2.7]}, "Hf": {"ions_by_number_of_neighbours": {"6": 1, "7": 4, "8": 1}, "shortest_mean_longest_bond_Å": [2.025, 2.158, 2.574], "least_and_most_Bader_charge": [2.72, 2.74]}, "O": {"least_and_most_Bader_charge": [-1.39, -1.33]}}, "the_same_at_the_top_of_the_step": {"Hf": {"ions_by_number_of_neighbours": {"7": 6}, "shortest_mean_longest_bond_Å": [2.011, 2.161, 2.516], "least_and_most_Bader_charge": [2.73, 2.74]}, "O": {"least_and_most_Bader_charge": [-1.39, -1.34]}, "Zr": {"ions_by_number_of_neighbours": {"7": 2}, "shortest_mean_longest_bond_Å": [2.03, 2.182, 2.407], "least_and_most_Bader_charge": [2.69, 2.7]}}}, "step": {"wall's_area_in_the_cell_Å2": 36.7, "images'_energies_meV": [0, 12, 40, 66, 73, 64, 38, 11, 0], "share_of_the_step's_dipole_by_formal_charges": [0.0, 0.1, 0.23, 0.36, 0.48, 0.62, 0.76, 0.89, 1.0], "furthest_move": "O, by 0.72 Å", "order": "The cell's 3 moving rows go partly out of step.", "field_that_would_tilt_every_image_below_the_start_to_first_order_MV_per_cm": 2.1}}, "in_r²SCAN": {"lattice_Å": {"a": 5.256, "b": 5.04, "c": 5.068}, "change_of_polarisation_as_the_wall_passes_by_Berry_phases_µC_per_cm2": 104.1}, "in_PBEsol": {"lattice_Å": {"a": 5.235, "b": 5.026, "c": 5.049}, "change_of_polarisation_as_the_wall_passes_by_Berry_phases_µC_per_cm2": 108.8}, "band_edges": {"about": "On the k-mesh, with the potentials lined up in the middles of the domains.", "r²SCAN+rVV10": {"gap_of_a_single_domain_eV": 4.706, "gap_of_the_cell_with_walls_eV": 4.591, "shifts_of_its_valence_and_conduction_edges_eV": [0.09, -0.02]}, "HSE06": {"gap_of_a_single_domain_eV": 5.829, "gap_of_the_cell_with_walls_eV": 5.716, "shifts_of_its_valence_and_conduction_edges_eV": [0.1, -0.01]}}, "structure_in_r²SCAN+rVV10": {"about": "The atoms within 5.5 Å of the plane where the domains were joined, in Å.", "cell": [[5.053, 0.0, 0.0], [0.0, 7.263, 0.0], [-0.172, -1.45, 54.606]], "atoms": ["Hf 2.642 5.400 -4.762", "Hf 2.663 1.656 -4.600", "O 1.884 3.433 -5.183", "O 4.392 4.272 -4.418", "O 1.383 7.264 -4.338", "O 3.898 7.054 -4.548", "Zr 0.093 0.256 -2.691", "Hf 0.134 3.765 -2.624", "O 1.418 2.111 -2.675", "O 3.935 1.899 -2.962", "O 1.859 4.961 -2.951", "O 4.372 5.696 -2.222", "Hf 2.574 1.934 -0.894", "Hf 2.702 5.532 -1.079", "O 1.588 -0.043 -1.264", "O 4.014 0.459 -0.757", "O 1.327 3.999 -0.671", "O 3.874 3.550 -1.062", "Zr -0.030 3.874 0.912", "Hf -0.156 0.285 1.084", "O 0.945 5.865 1.321", "O 3.551 5.339 0.781", "O 1.219 1.819 0.675", "O 3.711 2.250 1.061", "Hf 2.466 5.540 2.699", "Hf 2.421 2.042 2.636", "O 1.158 3.708 2.701", "O 3.682 3.903 2.973", "O 0.677 0.895 2.955", "O 3.234 0.105 2.255", "Zr -0.092 0.411 4.760", "Hf -0.109 4.157 4.608", "O 0.675 2.396 5.216", "O 3.188 1.547 4.446", "O 1.179 5.814 4.330", "O 3.699 6.003 4.549"]}, "notes_on_the_results": {"doubts": ["In r²SCAN+rVV10: The cell's two walls aren't alike, so the energy rests on their mean, while the step is one's."]}, "run_times": ["r²SCAN+rVV10 relaxation of the unit cell in our DFT code, with starts or steps proposed by the learned potential PET-MAD, and its Berry phases (12 atoms): 70 s on 8 vCPUs (AMD EPYC).", "r²SCAN+rVV10 relaxations and elastic bands of a clean wall in our DFT code, with starts or steps proposed by the learned potential PET-MAD and a rough term for long-range fields (180 atoms): 12,397 s on 16 vCPUs (Intel Xeon).", "r²SCAN+rVV10 single points in our DFT code, with a search for lower electronic states (180 atoms): 2,633 s on 16 vCPUs (Intel Xeon).", "LDA relaxation of the unit cell in our DFT code, with starts or steps proposed by the learned potential PET-MAD, and its Berry phases (12 atoms): 78 s on 8 vCPUs (AMD EPYC).", "LDA single points in our DFT code, with a search for lower electronic states (180 atoms): 421 s on 16 vCPUs (Intel Xeon).", "HSE06 relaxation of the unit cell in our DFT code, with starts or steps proposed by the learned potential PET-MAD (12 atoms): 181 s on 8 vCPUs (Intel Xeon).", "HSE06 single points in our DFT code, with a search for lower electronic states (180 atoms): 5,674 s on 60 vCPUs (AMD EPYC).", "r²SCAN relaxation of the unit cell in our DFT code, with starts or steps proposed by the learned potential PET-MAD, and its Berry phases (12 atoms): 200 s on 8 vCPUs (AMD EPYC).", "r²SCAN relaxations and elastic bands of a clean wall in our DFT code, with starts or steps proposed by the learned potential PET-MAD and a rough term for long-range fields (180 atoms): 6,903 s on 16 vCPUs (Intel Xeon).", "r²SCAN single points in our DFT code, with a search for lower electronic states (180 atoms): 1,523 s on 16 vCPUs (Intel Xeon 6975P-C).", "PBEsol relaxation of the unit cell in our DFT code, with starts or steps proposed by the learned potential PET-MAD, and its Berry phases (12 atoms): 93 s on 8 vCPUs (AMD EPYC).", "PBEsol relaxations and elastic bands of a clean wall in our DFT code, with starts or steps proposed by the learned potential PET-MAD and a rough term for long-range fields (180 atoms): 17,870 s on 16 vCPUs (Intel Xeon).", "PBEsol single points in our DFT code, with a search for lower electronic states (180 atoms): 695 s on 16 vCPUs (Intel Xeon)."]}